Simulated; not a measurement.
{"formula": "NaNiCo3O8", "space_group": "C2/m", "property": "effective masses", "method": {"name": "r²SCAN+U without spin–orbit coupling or phonons, as the bare bands' conductivity masses, averaged over each edge's carriers at 300 K", "program": "The DFT code and BoltzTraP2 26.3.1"}, "notes": ["A carrier's mass is the harmonic mean over directions.", "The distance to the next band is the least at one k-point, among the states within 0.1 eV of the edge.", "The moments are held in their order, which a real crystal may have lost at 300 K. Another order, even of nearly the same energy, can halve or double a heavy mass.", "Values are capped at 50 mₑ. A heavier mass is only rough, and the interpolation's noise can make it far too light.", "These masses can depend strongly on the U, and with the same U two codes differed by a quarter in one of our tests. Real carriers in such a crystal may hop as small polarons, which are left out.", "Coordinates of k are in the reciprocal axes of the conventional cell.", "The remaining notes are on the crystal's structure and ground state.", "In our tests on oxides, the gap in r²SCAN with a U missed measured ones by 0.5 eV on average, and was about as often too wide as too narrow.", "r²SCAN+U can choose the wrong magnetic order, or give one to a crystal that really has none."], "caution": "Some of these results are doubtful; see the notes after them.", "structure": {"cell": {"a": 9.675, "b": 5.59, "c": 6.435, "beta": 119.07}, "sites": [["Na", "2a", 0, 0, 0], ["Ni", "2c", 0, 0, 0.5], ["Co", "2d", 0, 0.5, 0.5], ["Co", "4f", 0.25, 0.25, 0.5], ["O", "4i", 0.2202, 0, 0.6689], ["O", "4i", 0.2758, 0, 0.3306], ["O", "8j", 0.0293, 0.2454, 0.3296]], "relaxed_in": "r²SCAN+U (U = 2.4 eV on Ni and 2.3 eV on Co)", "starting_structure": "a calculated one, made by putting other elements into a structure from the Materials Project or the Crystallography Open Database and relaxing it with the learned potential PET-OMat"}, "values": {"electron_mass_mₑ": 6.5, "electron_masses_by_direction_mₑ": {"along b": 4.1, "along a": 5.0, "normal to the ab plane": "over 50"}, "electron_density_of_states_mass_mₑ": 12, "effective_density_of_conduction_states_at_300_K_per_cm3": 1.1e+21, "conduction_bottom_at": "zone-boundary point k = (0.5, 0.5, −0.5)", "distance_to_the_next_conduction_band_of_its_spin_eV": 0.16, "hole_mass_mₑ": 4.0, "hole_masses_by_direction_mₑ": {"along a": 2.3, "along b": 3.6, "normal to the ab plane": 28}, "hole_density_of_states_mass_mₑ": 10, "effective_density_of_valence_states_at_300_K_per_cm3": 8.3e+20, "valence_top_at": "zone-boundary point k = (0.5, 0.5, −0.5)", "distance_to_the_next_valence_band_of_its_spin_eV": 0.01}, "ground_state": {"method": "r²SCAN+U", "program": "dft", "energy_above_hull_meV_per_atom": 51, "magnetic_order": "antiferromagnetic"}, "notes_on_the_results": {"notes": ["Electrons, whose edge lies at the zone-boundary point k = (0.5, 0.5, −0.5): 4.06 mₑ along b, 4.97 along a and 82 normal to the ab plane, with a harmonic mean of 6.53. Their density-of-states mass, with all bands and valleys, is 12.4 mₑ. At the edge's own wavevector, the next band of its spin lies 0.32 eV higher. Among the states within 0.1 eV of the edge, that vertical distance falls to about 0.16 eV."], "on_the_method": {"known_error": "We have no test on magnets or on bands as narrow as its electrons' and holes', whose masses depend strongly on the functional and the U, and whose real carriers often hop as small polarons."}}, "run_times": {"this_property": ["r²SCAN+U single point with band energies, 5 runs (13 atoms, 240 k-points, spin-polarised): from 17 s (bands at 181 k-points) to 62 s (bands at 320 k-points) on 16 vCPUs, summing to 4.0 min.", "BoltzTraP2, band interpolation and Boltzmann transport (13 atoms, 14 bands, 721 irreducible k-points): 25 s on 4 vCPUs (AMD EPYC).", "Together these used 66 vCPU-minutes."]}}